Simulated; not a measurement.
{"formula": "SrLa8Co2", "space_group": "C2/m", "property": "electric field gradients and quadrupole couplings", "method": {"name": "r²SCAN", "program": "dft", "known_error": "In our tests on 74 crystals, 83 quadrupole couplings of various elements lay typically 10% from the measured ones, and within 25% four times in five, though small ones can be far off."}, "notes": ["The gradients are for atoms at rest. Vzz is the tensor's principal value of largest size. A coupling is the size of eQVzz/h, for the isotope's tabulated quadrupole moment Q (Stone, IAEA, INDC(NDS)-0833, 2021). A site's number counts its element's sites in the structure's order.", "The remaining notes are on the crystal's structure and ground state.", "r²SCAN puts the magnetic metals Cr, Fe and Co too low in energy beside many of their compounds, so one that has been made can seem unstable, most of all where that element is among its competing phases."], "caution": "Some of these results are doubtful; see the notes after them.", "structure": {"cell": {"a": 14.839, "b": 7.274, "c": 6.801, "beta": 93.18}, "sites": [["Sr", "2a", 0, 0, 0], ["La", "4i", 0.2307, 0, 0.8916], ["La", "4i", 0.4205, 0, 0.1898], ["La", "8j", 0.1308, 0.2336, 0.4223], ["Co", "4i", 0.2718, 0, 0.322]], "relaxed_in": "r²SCAN", "starting_structure": "a calculated one from the Alexandria database"}, "values": {"sites": {"Sr": {"Vzz_1e21_V_per_m2": 6.93, "asymmetry": 0.09, "isotope": "87Sr", "quadrupole_coupling_size_MHz": 51.1, "highest_NQR_line_MHz": 8.51}, "La1": {"Vzz_1e21_V_per_m2": 11.4, "asymmetry": 0.13, "isotope": "139La", "quadrupole_coupling_size_MHz": 56.6, "highest_NQR_line_MHz": 12.1}, "La2": {"Vzz_1e21_V_per_m2": 11.2, "asymmetry": 0.27, "isotope": "139La", "quadrupole_coupling_size_MHz": 55.7, "highest_NQR_line_MHz": 11.8}, "La3": {"Vzz_1e21_V_per_m2": 4.42, "asymmetry": 0.33, "isotope": "139La", "quadrupole_coupling_size_MHz": 22.0, "highest_NQR_line_MHz": 4.67}, "Co": {"Vzz_1e21_V_per_m2": 10.4, "asymmetry": 0.01, "Vzz_axis": "towards a neighbouring La", "isotope": "59Co", "quadrupole_coupling_size_MHz": 105, "highest_NQR_line_MHz": 22.6}}}, "ground_state": {"method": "r²SCAN", "program": "dft", "energy_above_hull_meV_per_atom": 86, "magnetic_order": "none"}, "notes_on_the_results": {"notes": ["By Löwdin's projections, Co's d orbitals hold 7.92 electrons, and dxy + dx²−y² − (dxz + dyz)/2 − dz² is +0.04, with z along the axis of Vzz. These counts move charge from anions to cations, so they compare only between sites with like neighbours, and to about 0.03 electron. A positive imbalance makes Vzz more positive, but uneven p orbitals, which aren't counted, often outweigh it.", "At Sr, La1, La2 and La3, a coarser mesh of k-points may change the gradient by up to a quarter, or by 0.04 × 10²¹ V/m² where it is small."]}, "run_times": {"this_property": ["r²SCAN single point with electric field gradients, 2 runs (11 atoms): 11 s (256 k-points) and 18 s (504 k-points) on 16 vCPUs (AMD EPYC).", "r²SCAN single point (11 atoms, 256 k-points): 37 s on 16 vCPUs (Intel Xeon).", "Together these used 18 vCPU-minutes."]}}